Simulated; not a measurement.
{"formula": "PbTcO4I", "space_group": "C2/m", "property": "relaxed structure and formation energy", "method": {"name": "r²SCAN+rVV10", "program": "dft"}, "notes": ["The values with spin–orbit coupling rest on a further run, with no atom moved. All the others leave it out. In our tests on four compounds of Pb, formation energies lay 0.12 eV per atom below measured enthalpies on average without the coupling, and 0.03 below with it.", "The hull is built from a list of measured and predicted phases of these elements, in the same method. Most of those were relaxed by a learned potential and then loosely by DFT, which in a few left the potential's cell as it was.", "In our tests the cohesive energies of 22 transition metals missed by 0.4 eV per atom on average, and a compound carries its elements' errors in proportion.", "Without spin–orbit coupling, which lowers free atoms of Tl, Pb, Bi and Po, the cohesive energy is too high.", "The density takes Tc's mass number as 98.", "A label such as O1 counts that element's sites, in the structure's order.", "Our list of phases has no other structure of this formula, so none was compared.", "Technetium has no stable isotope, so this crystal is radioactive.", "The gap in r²SCAN+rVV10 is typically 20 to 30% too narrow, by our tests."], "structure": {"cell": {"a": 11.31, "b": 7.705, "c": 7.585, "beta": 107.33}, "sites": [["Pb", "4i", 0.2165, 0, 0.1386], ["Tc", "4i", 0.3651, 0, 0.7468], ["O", "4i", 0.2975, 0, 0.5131], ["O", "4i", 0.4784, 0, 0.2073], ["O", "8j", 0.1804, 0.3204, 0.1531], ["I", "4i", 0.0235, 0, 0.7499]], "relaxed_in": "r²SCAN+rVV10", "before_relaxation": {"source": "a calculated one from the Alexandria database", "space_group": "C2/m", "cell": {"a": 11.81, "b": 7.895, "c": 8.139, "beta": 110.82}, "sites": [["Pb", "4i", 0.205, 0, 0.1612], ["Tc", "4i", 0.367, 0, 0.7323], ["O", "4i", 0.3045, 0, 0.5034], ["O", "4i", 0.477, 0, 0.2028], ["O", "8j", 0.1808, 0.3197, 0.1847], ["I", "4i", 0.0274, 0, 0.7591]]}}, "values": {"formation_energy_eV_per_atom": -1.325, "energy_above_hull_meV_per_atom": 44, "cohesive_energy_eV_per_atom": 4.55, "band_gap_eV": 1.36, "gap_is_direct": false, "least_direct_gap_eV": 1.44, "density_g_per_cm3": 5.22, "volume_Å3_per_atom": 22.53, "magnetic_order": "none", "formation_energy_with_spin_orbit_eV_per_atom": -1.281, "band_gap_with_spin_orbit_eV": 1.29, "least_direct_gap_with_spin_orbit_eV": 1.35, "dimensions_of_bonding": 3, "is_polar": false, "nearest_neighbours_Å": {"Tc–O": 1.7, "Pb–O": 2.51, "Pb–I": 3.07}, "neighbours": {"Pb": "6 O at 2.51 to 3.12 Å and 2 I at 3.07 and 3.10 Å", "Tc": "4 O (1 at 1.70, 1 at 1.71 and 2 at 1.73 Å) [TcO₄ tetrahedron]", "O1": "1 Tc at 1.71 Å and 1 Pb at 2.71 Å (Tc–O–Pb 174°)", "O2": "1 Tc at 1.70 Å and 1 Pb at 2.85 Å (Tc–O–Pb 179°)", "O3": "1 Tc at 1.73 Å and 1 Pb at 2.51 Å (Tc–O–Pb 152°)", "I": "2 Pb at 3.07 and 3.10 Å (100° apart)"}, "shortest_distances_of_other_pairs_Å": {"Pb–Tc": 3.82}, "lowest_mixture_of_other_formulas": [{"formula": "PbTc2O8", "space_group": "P31m", "share_of_atoms": 0.786, "formation_energy_eV_per_atom": -1.542, "structure_is_by_analogy": true}, {"formula": "PbI2", "space_group": "P6_3mc", "share_of_atoms": 0.214, "formation_energy_eV_per_atom": -0.732, "structure_is_from": "the Materials Project"}], "energy_above_that_mixture_meV_per_atom": 44}, "notes_on_the_results": {"notes": ["DFT reaches this structure both by itself and after a learned potential has taken the relaxation's first steps. No distortion of lower symmetry was looked for, except any that an order of spins or orbitals brings, so the crystal may be unstable against one.", "Through its 6 O and 2 I, Pb shares edges with 3 Pb and 1 Tc, and corners with 4 Tc. Through its 4 O, Tc shares an edge with 1 Pb, and corners with 4 Pb.", "The crystal's strongest bonds, judged by their lengths, formed layers before its relaxation, and now form a three-dimensional network. A bond that joins them, Pb–O, has shortened from 3.11 to 2.85 Å.", "The formation energy is relative to fcc Pb, hcp Tc, O₂ molecules and solid I₂.", "No moments survive from a start with parallel spins.", "The band gap is indirect, from a point near k = (0, 0.33, 0) to a point near k = (0.85, 0, 0.3). The least direct gap lies at the zone-boundary point k = (1, 0, 0). Here k is in the reciprocal axes of the conventional cell."], "on_the_method": {"known_error": "On compounds with a large volume per atom in our tests, it missed measured formation enthalpies by 0.06 eV per atom and volumes by 1.7% on average. Its competing phases and elements may have used any of our builds. Put on one zero, their energies agreed within 0.13 meV per atom in nine of ten, but about one magnetic run in fifty ended in another state."}}, "run_times": {"relaxation_and_ground_state": ["The learned potential PET-MAD, first guess at the structure, which DFT may not use (14 atoms): 12 s on 4 vCPUs (AMD EPYC).", "r²SCAN+rVV10 single point, 3 runs (14 atoms): from 11 s (24 k-points) to 25 s (30 k-points, spin-polarised) on 4 vCPUs (Intel Xeon), summing to 57 s.", "r²SCAN+rVV10 relaxation, 4 runs (14 atoms): from 12 s (30 k-points, 8 steps) to 18 s (18 k-points, 9 steps) on 16 vCPUs (Intel Xeon), summing to 56 s.", "r²SCAN+rVV10 single point with band energies, 2 runs (14 atoms, 30 k-points): 11 s (bands at 76 k-points) and 16 s (bands at 41 k-points) on 16 vCPUs (Intel Xeon).", "r²SCAN+rVV10 single point with band energies (14 atoms, 30 k-points, bands at 15 k-points): 25 s on 4 vCPUs (Intel Xeon).", "r²SCAN+rVV10+SOC single point with band energies (14 atoms, 24 k-points, bands at 10 k-points): 15 s on 16 vCPUs (Intel Xeon).", "Together these used 32 vCPU-minutes."]}}